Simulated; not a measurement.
{"formula": "MnFeAl2", "space_group": "I4/mmm", "property": "orbital make-up of the electronic states", "method": {"name": "r²SCAN, with Löwdin's projections of the states", "program": "our DFT code", "known_error": "In our tests on 61 crystals, our DFT code and VASP agreed within 0.05 eV on a centre and 1 point on a share nine times in ten, but another choice of orbitals often changes a share by 10 to 60% of itself, and typically moves a centre by 0.1 eV, or by 0.3 for an early metal's d and 0.7 for a metal's p."}, "notes": ["Our DFT code projects the states on free atoms' orbitals, made orthogonal by Löwdin's method, and our own script averages over energy, so counts and shares are approximate.", "A shell's centre is the mean energy of the middle 80% of its filled states, over all its element's atoms, and its marks are the means around their 10% and 90% points. Its count includes its share of the bonds, so a formally empty shell has one too.", "Energies are from the Fermi level, and states are counted down to −12 eV, or −17 for Al 3p. A shell may have gaps between its marks, so its centre is a mean and needn't be a level. Weight in a distant band can pull a mark far out, and the centre too.", "Densities of states are of both spins, and are converged to about 5%, except beside narrow peaks and in dips. Those at the Fermi level are averaged over about 0.1 eV, so beside a steep edge they take in its tail.", "The rest of the states lies in shells that aren't named, such as most elements' outer s, or in no orbital, as between the atoms. Most metals' empty p shells aren't projected on, so their neighbours' counts and shares take in part of that weight.", "The remaining notes are on the crystal's structure and ground state.", "r²SCAN can give a metal moments that are too large, or that the real one lacks, and can choose the wrong order."], "values": {"filled_shells": {"Mn 3d": {"electrons_per_atom": 5.8, "centre_eV": -2.46, "lower_mark_eV": -4.4, "upper_mark_eV": -0.8}, "Fe 3d": {"electrons_per_atom": 6.8, "centre_eV": -2.48, "lower_mark_eV": -4.3, "upper_mark_eV": -0.7}, "Al 3p": {"electrons_per_atom": 2.5, "centre_eV": -3.86, "lower_mark_eV": -7.8, "upper_mark_eV": -0.9}}, "states_at_the_fermi_level_per_eV_per_atom": 0.47, "mean_states_per_eV_per_atom_in_ranges_from_the_fermi_level": {"−1.5 to 0 eV": 0.7, "−0.3 to 0 eV": 0.65, "0 to 0.3 eV": 0.39, "0 to 1.5 eV": 0.56}, "shares_at_the_fermi_level_percent": {"Fe 3d": 39, "Mn 3d": 27, "Al 3p": 26, "the rest": 9}, "states_at_the_fermi_level_per_eV_per_atom_of_its_element": {"Mn 3d": 0.5, "Fe 3d": 0.74, "Al 3p": 0.24}}, "structure": {"cell": {"a": 3.808, "c": 7.377}, "sites": [["Mn", "2a", 0, 0, 0], ["Fe", "2b", 0, 0, 0.5], ["Al", "4d", 0, 0.5, 0.25]], "relaxed_in": "r²SCAN", "starting_structure": "a calculated one from the Alexandria database"}, "ground_state": {"method": "r²SCAN", "program": "our DFT code", "energy_above_hull_meV_per_atom": 0, "magnetic_order": "antiferromagnetic"}, "notes_on_the_results": {"notes": ["Within 1.5 eV of the Fermi level the density of states, per eV and atom and averaged over about 0.1 eV, is highest (1.17) at +1.35 eV. Within 1.5 eV of the Fermi level it is lowest (0.24) at +0.40 eV."]}, "run_times": {"this_property": ["Our DFT code, r²SCAN single point with density of states (8 atoms, 405 k-points, 2,601-point k-mesh for the density of states, spin-polarised): 12 s on 16 vCPUs (AMD EPYC)."]}}